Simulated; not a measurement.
{"formula": "MnTe2O5", "space_group": "Pbcn", "property": "band gap", "method": {"name": "HSE06, without phonons or spin–orbit coupling, but for the values that name the coupling", "program": "dft", "known_error": "In our tests on eight chalcogenides of divalent manganese, HSE06 missed the measured gap by 0.3 eV on average, and was about 1 eV too narrow in the one oxide."}, "notes": ["HSE06's band edges were sought on its k-mesh, at points where the ground state's bands lie at or near their edges, and where its own levels pointed to a narrower gap. So a place that symmetry doesn't fix is usually taken from those bands, and is only rough.", "Excitations within a partly filled d shell can absorb light far below this gap.", "That is with the moments along c, and is only an estimate, since a magnet's band edges may be other states in the two methods.", "Coordinates of k are in the reciprocal axes of the conventional cell.", "The remaining notes are on the crystal's structure and ground state.", "A real form can lie above another if it is made at high pressure or temperature. DFT can also misrank two forms, as r²SCAN puts rutile above anatase, and hcp Co above bcc.", "r²SCAN+U can choose the wrong magnetic order, or give one to a crystal that really has none."], "values": {"band_gap_eV": 3.01, "gap_type": "indirect", "valence_top_at": "zone-boundary point k = (0.5, 0, 0)", "conduction_bottom_at": "Γ", "least_direct_gap_eV": 3.17, "least_direct_gap_at": "near k = (0.25, 0, 0.07)", "band_gap_with_spin_orbit_eV": 2.96, "sizes_of_the_largest_moments_within_atomic_spheres_μB": {"Mn": 4.26}}, "structure": {"cell": {"a": 7.362, "b": 10.95, "c": 6.164}, "sites": [["Mn", "4c", 0, 0.0572, 0.25], ["Te", "8d", 0.1316, 0.3445, 0.0163], ["O", "4c", 0, 0.4347, 0.25], ["O", "8d", 0.1554, 0.0656, 0.5488], ["O", "8d", 0.1935, 0.2101, 0.1876]], "relaxed_in": "r²SCAN+U (U = 1.7 eV on Mn)", "starting_structure": "a measured one from the Crystallography Open Database"}, "ground_state": {"method": "r²SCAN+U", "program": "dft", "energy_above_hull_meV_per_atom": 13, "band_gap_eV": 2.19, "band_gap_with_spin_orbit_eV": 2.14, "magnetic_order": "antiferromagnetic"}, "notes_on_the_results": {"notes": ["The gap with spin–orbit coupling is HSE06's, less the 0.05 eV that the coupling takes from the gap in r²SCAN+U on this structure.", "The remaining notes are on the crystal's structure and ground state.", "Another structure of this formula, a measured one (COD 9009835) in space group P4_2/nbc, lies 10 meV per atom below the crystal."]}, "run_times": {"this_property": ["HSE06 single point with band energies (32 atoms, 18 k-points, bands at 2 k-points, spin-polarised): 62 s on 32 vCPUs (AMD EPYC)."]}}